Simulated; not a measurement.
{"formula": "UIr2Si2", "space_group": "P4/nmm", "property": "electric field gradients and quadrupole couplings", "method": {"name": "r²SCAN", "program": "dft", "known_error": "These runs use the DFT code's usual PAW data, as the ground state did."}, "notes": ["The gradients are for atoms at rest. Vzz is the tensor's principal value of largest size. A coupling is the size of eQVzz/h, for the isotope's tabulated quadrupole moment Q (Stone, IAEA, INDC(NDS)-0833, 2021). A site's number counts its element's sites in the structure's order.", "Spin–orbit coupling is left out, which can move the gradients at and beside U and Ir. In our tests it moved some heavy elements' by next to nothing, and Bi's in Bi₂Se₃ by over half.", "The gradients are those of the magnetic state, whose order, uneven filling of the orbitals or slight distortion can give a site a gradient or an asymmetry that the structure's symmetry forbids. Where it makes a site's atoms differ, the largest is given. An NQR line leaves out the hyperfine field of that order, which would split it.", "The remaining notes are on the crystal's structure and ground state.", "A real form can lie above another if it is made at high pressure or temperature. DFT can also misrank two forms, as r²SCAN puts rutile above anatase, and hcp Co above bcc.", "A partly filled 5f shell has several states in r²SCAN, and a calculation can end in one that is up to 0.1 eV per atom above the lowest, with another gap and another ranking of the magnetic orders. In our tests, r²SCAN's volumes for metals with moments on uranium ran from 4% too small to 7% too large.", "DFT can miss strong correlation in the 5f bands of uranium, so the real states at the Fermi level may be quite different.", "r²SCAN can give a metal moments that are too large, or that the real one lacks, and can choose the wrong order."], "caution": "Some of these results are doubtful; see the notes after them.", "values": {"sites": {"U": {"Vzz_1e21_V_per_m2": null}, "Ir1": {"Vzz_1e21_V_per_m2": -7.51, "asymmetry": 0.12, "Vzz_axis": "along c", "isotope": "191Ir", "quadrupole_coupling_size_MHz": 148, "highest_NQR_line_MHz": 74.3}, "Ir2": {"Vzz_1e21_V_per_m2": 1.55, "asymmetry": 0.54, "Vzz_axis": "at 31° to its shortest bond (to Si)", "isotope": "191Ir", "quadrupole_coupling_size_MHz": 30.6, "highest_NQR_line_MHz": 16.0}, "Si1": {"Vzz_1e21_V_per_m2": -2.14, "asymmetry": 0.12}, "Si2": {"Vzz_1e21_V_per_m2": -1.73, "asymmetry": 0.07}}}, "structure": {"origin_choice": 2, "cell": {"a": 4.138, "c": 9.788}, "sites": [["U", "2c", 0.25, 0.25, 0.2563], ["Ir", "2a", 0.75, 0.25, 0], ["Ir", "2c", 0.25, 0.25, 0.6275], ["Si", "2b", 0.75, 0.25, 0.5], ["Si", "2c", 0.25, 0.25, 0.8687]], "relaxed_in": "r²SCAN", "starting_structure": "a measured one from the Crystallography Open Database"}, "ground_state": {"method": "r²SCAN", "program": "dft", "energy_above_hull_meV_per_atom": 16, "magnetic_order": "antiferromagnetic"}, "notes_on_the_results": {"notes": ["In 10²¹ V/m², Vzz comes out as +13.3 (asymmetry 0.39) at U. That isn't given as a value, since the f shell may be partly filled, and this calculation can't be relied on for which of its orbitals are filled.", "At Ir2, a coarser mesh of k-points changes the gradient by 9%.", "By Löwdin's projections in the DFT code, Ir1's d orbitals hold 8.01 electrons, and dxy + dx²−y² − (dxz + dyz)/2 − dz² is −0.16, with z along the axis of Vzz; Ir2's d orbitals hold 8.06 electrons, and dxy + dx²−y² − (dxz + dyz)/2 − dz² is −0.04, with z along the axis of Vzz. These counts move charge from anions to cations, so they compare only between sites with like neighbours, and to about 0.03 electron. A positive imbalance makes Vzz more positive, but uneven p orbitals, which aren't counted, often outweigh it.", "The gradient at Ir1 and Ir2 is less sure than the known error says.", "At Si1 and Si2, a coarser mesh of k-points may change the gradient by up to a quarter, or by 0.04 × 10²¹ V/m² where it is small.", "The remaining notes are on the crystal's structure and ground state.", "The crystal lies 16 meV per atom above another structure of this formula, one from the Materials Project in space group I4/mmm.", "The ground state's moments on uranium are the spins alone, without the orbital moments that spin–orbit coupling brings. The real moments on uranium, and their order, may be quite different, and in many such metals they vanish.", "In its magnetic order, a distortion shifts atoms by up to 0.03 Å, which is averaged out in the structure that is given."]}, "run_times": {"this_property": ["r²SCAN single point with electric field gradients (20 atoms, 540 k-points, spin-polarised): 5.2 min on 16 vCPUs (Intel Xeon).", "r²SCAN single point with electric field gradients on a coarser k-mesh as a check (20 atoms, 252 k-points, spin-polarised): 92 s on 16 vCPUs (Intel Xeon).", "r²SCAN single point (20 atoms, 288 k-points, spin-polarised): 2.5 min on 16 vCPUs (AMD EPYC).", "Together these used 2.4 vCPU-hours."]}}